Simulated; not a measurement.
{"formula": "SrMg16Al12", "space_group": "R3m", "property": "electric field gradients and quadrupole couplings", "method": {"name": "r²SCAN", "program": "dft", "known_error": "In our tests on 74 crystals, 83 quadrupole couplings of various elements lay typically 10% from the measured ones, and within 25% four times in five, though small ones can be far off."}, "notes": ["The gradients are for atoms at rest. Vzz is the tensor's principal value of largest size. A coupling is the size of eQVzz/h, for the isotope's tabulated quadrupole moment Q (Stone, IAEA, INDC(NDS)-0833, 2021). A site's number counts its element's sites in the structure's order."], "caution": "Some of these results are doubtful; see the notes after them.", "values": {"sites": {"Sr": {"Vzz_1e21_V_per_m2": -0.55, "asymmetry": 0.0, "isotope": "87Sr", "quadrupole_coupling_size_MHz": 4.02, "highest_NQR_line_MHz": 0.671}, "Mg1": {"Vzz_1e21_V_per_m2": -0.07, "asymmetry": 0.0, "isotope": "25Mg", "quadrupole_coupling_size_MHz": 0.34, "highest_NQR_line_MHz": 0.102}, "Mg2": {"Vzz_1e21_V_per_m2": -0.43, "asymmetry": 0.2, "isotope": "25Mg", "quadrupole_coupling_size_MHz": 2.08, "highest_NQR_line_MHz": 0.62}, "Mg3": {"Vzz_1e21_V_per_m2": -0.26, "asymmetry": 0.61, "isotope": "25Mg", "quadrupole_coupling_size_MHz": 1.27, "highest_NQR_line_MHz": 0.357}, "Mg4": {"Vzz_1e21_V_per_m2": 0.69, "asymmetry": 0.91, "isotope": "25Mg", "quadrupole_coupling_size_MHz": 3.34, "highest_NQR_line_MHz": 0.896}, "Mg5": {"Vzz_1e21_V_per_m2": 0.44, "asymmetry": 0.83, "isotope": "25Mg", "quadrupole_coupling_size_MHz": 2.13, "highest_NQR_line_MHz": 0.58}, "Al1": {"Vzz_1e21_V_per_m2": -1.23, "asymmetry": 0.23, "Vzz_axis": "at 19° to its shortest bond (to Al)", "isotope": "27Al", "quadrupole_coupling_size_MHz": 4.36, "highest_NQR_line_MHz": 1.29}, "Al2": {"Vzz_1e21_V_per_m2": -0.29, "asymmetry": 0.87, "Vzz_axis": "at 85° to its shortest bond (to Al)", "isotope": "27Al", "quadrupole_coupling_size_MHz": 1.01, "highest_NQR_line_MHz": 0.273}, "Al3": {"Vzz_1e21_V_per_m2": -0.73, "asymmetry": 0.78, "Vzz_axis": "towards a neighbouring Mg", "isotope": "27Al", "quadrupole_coupling_size_MHz": 2.6, "highest_NQR_line_MHz": 0.713}}}, "structure": {"cell": {"a": 15.05, "c": 9.024}, "sites": [["Sr", "3a", 0, 0, 0.0012], ["Mg", "3a", 0, 0, 0.379], ["Mg", "9b", 0.1337, 0.8663, 0.9244], ["Mg", "9b", 0.2189, 0.7811, 0.156], ["Mg", "9b", 0.2225, 0.7775, 0.5346], ["Mg", "18c", 0.0073, 0.3071, 0.6786], ["Al", "9b", 0.0619, 0.9381, 0.6784], ["Al", "9b", 0.1207, 0.8793, 0.4387], ["Al", "18c", 0.1499, 0.4807, 0.8589]], "relaxed_in": "r²SCAN", "starting_structure": "a calculated one from the Alexandria database"}, "ground_state": {"method": "r²SCAN", "program": "dft", "energy_above_hull_meV_per_atom": 24, "magnetic_order": "none"}, "notes_on_the_results": {"notes": ["At Al2, a coarser mesh of k-points changes the gradient by 6%.", "At Al3, a coarser mesh of k-points changes the gradient by 5%.", "By Löwdin's projections, Al1's p orbital along the axis of Vzz holds 0.98 electrons, and the two across it 0.99 each on average; Al2's p orbital along the axis of Vzz holds 1.04 electrons, and the two across it 1.02 each on average; Al3's p orbital along the axis of Vzz holds 1.04 electrons, and the two across it 0.97 each on average. These counts move charge from anions to cations, so they compare only between sites with like neighbours, and to about 0.03 electron. In our tests an imbalance of under 0.2 electron followed the gradient poorly.", "At Sr, Mg1, Mg2, Mg3, Mg4 and Mg5, a coarser mesh of k-points may change the gradient by up to a quarter, or by 0.04 × 10²¹ V/m² where it is small.", "Where the asymmetry is near 1, Vzz's sign and axis say little.", "The remaining notes are on the crystal's structure and ground state.", "Another structure of this formula, one from the Materials Project in space group I-43m, lies 5 meV per atom below the crystal."]}, "run_times": {"this_property": ["r²SCAN single point with electric field gradients, 2 runs (29 atoms): 14 s (5×5×5 k-mesh) and 21 s (6×6×6 k-mesh) on 16 vCPUs (AMD EPYC).", "r²SCAN single point (29 atoms, 175 k-points): 31 s on 16 vCPUs (AMD EPYC).", "Together these used 18 vCPU-minutes."]}}